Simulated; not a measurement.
{"what": "the N 1s, Hf 4f and Ta 4f XPS lines at a defect", "defect": "N in place of O", "place": "2.1 Å from the electrode's outer plane at interface 1", "stack": "amorphous HfO₂ between TaN(001) electrodes with 4.8 more O per nm²", "series": ["XPS lines: Impurities in place of O at interface 1, in a stack of amorphous HfO₂ between TaN(001) electrodes with 4.8 more O per nm², by the element", "XPS lines: N in place of O at the interface, for amorphous HfO₂ between electrodes, by the electrode"], "model": "The clean cell has 313 atoms and an area of 126 Å², with sides of 11.2 and 11.2 Å. It repeats the electrode and the oxide with no vacuum, so it's a shorted capacitor with two interfaces, whose outer planes of metal are 19.8 Å apart. The electrode is 5 atomic planes of stoichiometric rock-salt TaN(001). It has r²SCAN's lattice. The oxide has 6 O atoms beyond its formula for each interface. So thin a glass lies partly in layers along the electrodes. The learned potential PET-MAD melted the oxide and cooled it over 19 ps to its bulk's density, with springs that kept the electrode whole and the layers from mixing. r²SCAN took the lowest of 3 such stacks, tried 14 local disturbances on it (none of the last round lowered it by over 0.06 eV), and relaxed its atoms and period. It is one model, and a real interface has many structures. A barrier comes from a straight line through the oxide's inner potentials, extended towards the metal, though in a glass they can bend. ", "method": "XPS binding energies by ΔSCF in VASP 6.6.1, with plane waves to 420 eV and PAW potentials, in the meta-GGA r²SCAN, the meta-GGA LAK and the GGA PBEsol, each self-consistent. A binding energy is the total energy with one core electron taken from one atom, less the ground state's, with the atoms held. The valence electrons relax about the hole. The hole is spherical and has no spin, and the other core electrons are frozen, so there are no multiplets, spin–orbit splittings, satellites or widths. The structures were relaxed beforehand in our DFT code's r²SCAN. The runs have the one k-point (¼, ¼, 0), 0.2 eV of Gaussian smearing and no spin. The electron goes to the Fermi level, so the cell stays neutral. The hole's periodic images are removed by this study's own model of a Gaussian charge between grounded plates, with the oxide's calculated optical permittivity. The metal's electrons screen the hole, partly on its own atom, whose gain is counted in the bands within about 1 eV of the Fermi level. Holes are made only in the metal and within about 5.5 Å of it, since in so small a cell a further one and its images can pull the oxide's conduction band down to the Fermi level. The defect has the lowest form that a search found near its site, from starts that were built by rule or proposed by learned potentials. It's named as it was built, and its bonds show what it became. Only a few of the added and near atoms have a hole. Most near ones were picked for a bond to an added atom or for the largest change of their potential in our DFT code, so they aren't typical. The Fermi level sets its charge. Its own images are removed by that model too, with the static permittivity and a charge that is fitted to the far atoms' levels. The PAW files are Hf_sv_GW, N, O and Ta_sv_GW. Where mixing didn't settle, a run went on by direct minimisation, and any error from FEXCP is that first try's.", "known_errors": "Against measurements, this study's HSE06 values (r²SCAN's at metals) were off on average by 0.32 eV (28.4%) in 55 shifts of atoms at interfaces or defects (with the right sign in 50 of the 51 of 0.3 eV or more), 0.33 eV (12.1%) in 16 shifts between layers (with the right sign in 16 of the 16 of 0.3 eV or more) and 0.42 eV (42% of a typical shift of 1 eV) in 38 lines counted from another element's or from a metal's Fermi level. Our marks are 25% with nine right signs in ten for each of the first two groups, and 0.5 eV for the third. By those, the first misses. Without GeO₂'s values, whose miss led us to change Ge's PAW file, the first group was 0.29 eV (26.6%) off, and the first misses. 49 more measured values have no calculated one. A measured peak's assignment to a bonding is itself often inferred, and some were measured on another shell, as Ga's and Ge's 3d. As a test of the frozen core, HSE06's shifts between gas molecules were set against all-electron ΔSCF in PySCF: N 1s was, on average over 5 shifts, 0.07 eV (2%) off; Hf 4f was, on average over 3 shifts, 0.29 eV (21%) too large; Ta 4f was, in one shift, 0.02 eV (1%) too small. The oxide's binding energies include this model's interface dipole, and are probably too high: against 18 measurements, such stacks' barriers for electrons in our DFT code's HSE06 were 0.8 eV off on average (25%) with oxidised interfaces and 1.3 eV (42%) with stoichiometric ones, mostly too low. In r²SCAN, in two stacks on Ru, a 4 × 4 mesh of k-points lowered the metal's line by 0.12 to 0.13 eV, which can be most of a metal atom's shift, and six of the oxide's by up to 0.06 eV (6% of a shift of 1 eV). In four stacks, twice the area moved eight of the oxide's lines by −0.07 to +0.12 eV. It raised most those whose hole draws part of an electron into the oxide, as happens where the barrier is low. ", "notes": ["With the defect, 4 bonds beyond the defect's own atoms have formed or broken, so the changes include a rearrangement of the stack.", "No value is given where the hole and its periodic images pull an empty level of the oxide down to the Fermi level, and so draw electrons from the metal, which sudden photoemission need not do. That is so in r²SCAN, LAK and PBEsol for Hf223 in the clean stack, Hf252 in the clean stack and Hf275 in the clean stack.", "A hole within 3.5 Å of the metal can take much of an electron from it. Its value is then that of this well-screened state, which lies up to about 1 eV under the poorly screened one, may hold only part of the line's intensity, and doesn't count in a mean line. That is so in r²SCAN and LAK for Hf189 in the clean stack, and in LAK for Hf189 with the defect."], "conventions": "A shift is positive where the binding energy is higher, and counts from a layer's mean line in the clean stack: N 1s and Ta 4f from that of the electrode and Hf 4f from that of the amorphous HfO₂. A mean line is that of the layer's regular inner atoms, with their mean initial state and the mean screening of up to three of them. In the oxide they are those 3 to 5.5 Å from the metal, which screens them more than it would a thick film, and so unevenly that this zero is uncertain by a few tenths of an eV. A shift's initial-state part is that of the core's Kohn–Sham level in the ground state, and its final-state part is the rest, which comes from how the hole is screened. Each binding energy is calculated as a difference from the same line in a gas, and put on an absolute scale by the measured N 1s at 405.56 eV in NH₃ (as given in Huang, J. Chem. Theory Comput., 20, 7990, 2024). A shift uses no measured value. Bader charges are our DFT code's, in r²SCAN, without the hole. Atoms keep their numbers in the clean stack. A depth counts from the plane that divides two layers, which an interface's own atoms can lie on either side of. Added atoms follow the last. A change is an atom's binding energy with the defect, less its own in the clean stack. Places in Å count from the defect's centre, with z across the layers.", "mean_lines_of_the_clean_stack": [{"line": "Ta 4f", "layer": "electrode", "inner_atoms": 13, "of_which_a_hole_counts_in_the_mean": 1, "shift_eV": "the zero", "Ta 4f binding energy from the Fermi level, less that of gaseous TaF₅ from the vacuum, eV": {"r²SCAN": -11.86, "LAK": -11.78, "PBEsol": -11.39}, "standard_deviation_of_their_initial_state_shifts_in_PBEsol_eV": 0.17}, {"line": "N 1s", "layer": "electrode", "inner_atoms": 13, "of_which_a_hole_counts_in_the_mean": 1, "shift_eV": "the zero", "N 1s binding energy from the Fermi level, eV": {"r²SCAN": 398.02, "LAK": 397.97, "PBEsol": 398.3}, "standard_deviation_of_their_initial_state_shifts_in_PBEsol_eV": 0.13}, {"line": "Hf 4f", "layer": "amorphous HfO₂", "inner_atoms": 18, "of_which_a_hole_counts_in_the_mean": 0, "shift_eV": "the zero", "standard_deviation_of_their_initial_state_shifts_in_PBEsol_eV": 0.24}], "the_same_atoms_in_the_clean_stack": [{"atom": "Hf189", "place": "2.9 Å into the amorphous HfO₂ from the electrode's outer plane at interface 1", "bonds_angstrom": {"O138": 2.085, "O272": 2.107, "O263": 2.131, "O288": 2.168, "O302": 2.216, "O307": 2.235, "O243": 2.322}, "bader_charge": 2.72, "Hf 4f binding energy from the Fermi level, less that of gaseous HfF₄ from the vacuum, eV": {"r²SCAN": -8.29, "LAK": -8.11, "PBEsol": -8.32}, "its_gain_of_electrons_with_the_hole_in_r²SCAN": 0.36}, {"atom": "Ta126", "place": "in the electrode's outer plane at interface 1", "bonds_angstrom": {"O263": 2.067, "N115": 2.09, "N114": 2.148, "N122": 2.199, "N92": 2.336, "N106": 2.338}, "bader_charge": 2.12, "Ta 4f shift, eV": {"r²SCAN": 0.15, "LAK": 0.15, "PBEsol": 0.09}, "parts_of_PBEsol's_shift_eV": {"initial_state": 0.08, "final_state": 0.01}, "Ta 4f binding energy from the Fermi level, less that of gaseous TaF₅ from the vacuum, eV": {"r²SCAN": -11.71, "LAK": -11.63, "PBEsol": -11.3}}, {"atom": "N106", "place": "in the electrode's outer plane at interface 1", "bonds_angstrom": {"Ta86": 2.135, "Ta109": 2.162, "Ta117": 2.199, "Ta126": 2.338, "Ta116": 2.438}, "bader_charge": -1.73, "N 1s shift, eV": {"r²SCAN": -0.65, "LAK": -0.66, "PBEsol": -0.67}, "parts_of_PBEsol's_shift_eV": {"initial_state": -0.62, "final_state": -0.05}, "N 1s binding energy from the Fermi level, eV": {"r²SCAN": 397.37, "LAK": 397.31, "PBEsol": 397.63}}], "with_the_defect": [{"place": "2.1 Å into the amorphous HfO₂ from the electrode's outer plane at interface 1", "new_bonds_angstrom": {"Ta126–N314": 1.85, "Hf189–N314": 2.14, "Hf223–O243": 2.27, "Hf270–N314": 2.19, "Hf292–O307": 2.49}, "broken_bonds_angstrom": {"Hf173–O197": 3.01, "Hf189–O243": 3.07}, "atoms_with_a_hole": [{"atom": "N314", "which": "added", "place": "2.1 Å into the amorphous HfO₂ from the electrode's outer plane at interface 1", "bonds_angstrom": {"Ta126": 1.85, "Hf189": 2.136, "Hf270": 2.194}, "bond_angles_degrees": [103, 117, 136], "bader_charge": -1.57, "N 1s shift, eV": {"r²SCAN": -1.76, "LAK": -1.76, "PBEsol": -1.8}, "parts_of_PBEsol's_shift_eV": {"initial_state": -1.95, "final_state": 0.15}, "N 1s binding energy from the Fermi level, eV": {"r²SCAN": 396.26, "LAK": 396.21, "PBEsol": 396.5}, "its_gain_of_electrons_with_the_hole_in_r²SCAN": 0.0}, {"atom": "Hf189", "which": "bonded to the added N", "place": "3.0 Å into the amorphous HfO₂ from the electrode's outer plane at interface 1", "bonds_angstrom": {"O272": 2.031, "O138": 2.08, "O302": 2.111, "O288": 2.13, "N314": 2.136, "O307": 2.294}, "bader_charge": 2.67, "Hf 4f binding energy from the Fermi level, less that of gaseous HfF₄ from the vacuum, eV": {"r²SCAN": -8.68, "LAK": -8.5, "PBEsol": -8.69}, "its_gain_of_electrons_with_the_hole_in_r²SCAN": 0.33, "change_eV": {"r²SCAN": -0.39, "LAK": -0.4, "PBEsol": -0.37}, "parts_of_PBEsol's_change_eV": {"initial_state": -0.28, "final_state": -0.09}}, {"atom": "Ta126", "which": "bonded to the added N", "place": "0.3 Å outside the electrode's outer plane at interface 1", "bonds_angstrom": {"N314": 1.85, "N122": 2.092, "N115": 2.165, "N106": 2.184, "N114": 2.219, "N92": 2.664}, "bader_charge": 2.31, "Ta 4f shift, eV": {"r²SCAN": 0.4, "LAK": 0.44, "PBEsol": 0.26}, "parts_of_PBEsol's_shift_eV": {"initial_state": -0.05, "final_state": 0.31}, "Ta 4f binding energy from the Fermi level, less that of gaseous TaF₅ from the vacuum, eV": {"r²SCAN": -11.46, "LAK": -11.34, "PBEsol": -11.13}, "change_eV": {"r²SCAN": 0.25, "LAK": 0.28, "PBEsol": 0.17}, "parts_of_PBEsol's_change_eV": {"initial_state": -0.14, "final_state": 0.31}}, {"atom": "N106", "which": "3.2 Å from the defect's centre", "place": "in the electrode's outer plane at interface 1", "bonds_angstrom": {"Ta117": 2.183, "Ta126": 2.184, "Ta109": 2.221, "Ta86": 2.272, "Ta116": 2.292}, "bader_charge": -1.78, "N 1s shift, eV": {"r²SCAN": -0.2, "LAK": -0.19, "PBEsol": -0.25}, "parts_of_PBEsol's_shift_eV": {"initial_state": -0.27, "final_state": 0.02}, "N 1s binding energy from the Fermi level, eV": {"r²SCAN": 397.83, "LAK": 397.78, "PBEsol": 398.05}, "change_eV": {"r²SCAN": 0.46, "LAK": 0.47, "PBEsol": 0.42}, "parts_of_PBEsol's_change_eV": {"initial_state": 0.35, "final_state": 0.07}}], "near_atoms_angstrom": {"N314": [0.0, 0.0, 0.0], "Ta126": [-0.31, -0.02, -1.82], "Hf189": [0.29, -1.89, 0.95], "Hf270": [0.79, 1.43, 1.47], "O288": [1.14, -0.53, 2.35], "O197": [-1.23, 0.95, 2.22], "N114": [1.88, 0.23, -2.14], "O294": [1.67, 2.44, -0.14], "N122": [0.14, -2.0, -2.33], "O138": [-1.32, -1.64, 2.26], "O307": [2.32, -2.05, -0.1], "N115": [-0.83, 2.05, -2.22], "N106": [-2.42, -0.49, -2.1], "O176": [-3.14, 0.86, 0.4], "O302": [-0.45, -3.39, -0.34], "Ta109": [-2.87, 1.56, -1.38], "O175": [-0.29, 3.18, 1.59]}, "PBEsol's initial-state changes of the near atoms' lines, with no hole, eV": {"Ta126 4f": -0.14, "Hf189 4f": -0.28, "Hf270 4f": -0.18, "O288 1s": 0.06, "O197 1s": -0.27, "N114 1s": 0.09, "O294 1s": -0.12, "N122 1s": -0.27, "O138 1s": 0.23, "O307 1s": 0.1, "N115 1s": -0.08, "N106 1s": 0.35, "O176 1s": 0.06, "O302 1s": -0.08, "Ta109 4f": 0.1, "O175 1s": -0.13}}], "agreement_of_the_functionals_on_the_changes": {"margin": 0.1, "all methods": {"on_each_atom's_sign": {"agree": 3, "disagree": 0}, "on_each_pair's_order": {"agree": 3, "disagree": 0}}, "LAK against r²SCAN": {"on_each_atom's_sign": {"agree": 3, "disagree": 0}, "on_each_pair's_order": {"agree": 3, "disagree": 0}, "mean_difference": 0.01, "mean_absolute_difference_as_percent_of_the_mean_size": 4.5, "mean_absolute_difference_in_changes_between_atoms_as_percent_of_their_mean_size": 4.7}, "PBEsol against r²SCAN": {"on_each_atom's_sign": {"agree": 3, "disagree": 0}, "on_each_pair's_order": {"agree": 3, "disagree": 0}, "mean_difference": -0.0333, "mean_absolute_difference_as_percent_of_the_mean_size": 12.7, "mean_absolute_difference_in_changes_between_atoms_as_percent_of_their_mean_size": 11.8}}, "median minutes for one hole on 32 CPUs, with each functional starting from the last one's orbitals": {"PBEsol": 14.9, "r²SCAN": 11.6, "LAK": 15.1}, "run_times": ["single points of the ground state in VASP, in PBEsol, then r²SCAN, then LAK, 2 runs (313 atoms): 2,264 to 2,441 s each on 32 vCPUs (AMD EPYC).", "single points with a core hole in VASP, in PBEsol, then r²SCAN, then LAK, 12 runs (313 atoms): 1,147 to 5,182 s each on 32 vCPUs (AMD EPYC, Intel Xeon)."]}